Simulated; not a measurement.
{"formula": "Mn4Te3Se", "space_group": "P-6m2", "property": "electric field gradients and quadrupole couplings", "method": {"name": "r²SCAN", "program": "dft", "known_error": "In our tests on 74 crystals, none a known magnet or with a U, 83 quadrupole couplings lay typically 10% from the measured ones, but small ones can be far off, and in four salts with nearly degenerate d orbitals Fe's Mössbauer splittings were mostly 1.6 to 3 times too large."}, "notes": ["The gradients are for atoms at rest. Vzz is the tensor's principal value of largest size. A coupling is the size of eQVzz/h, for the isotope's tabulated quadrupole moment Q (Stone, IAEA, INDC(NDS)-0833, 2021). A site's number counts its element's sites in the structure's order.", "Spin–orbit coupling is left out, which can move the gradients at and beside Te. In our tests it moved some heavy elements' by next to nothing, and Bi's in Bi₂Se₃ by over half.", "The gradients are those of the magnetic state, whose order, uneven filling of the orbitals or slight distortion can give a site a gradient or an asymmetry that the structure's symmetry forbids. Where it makes a site's atoms differ, the largest is given. An NQR line leaves out the hyperfine field of that order, which would split it.", "The remaining notes are on the crystal's structure and ground state.", "With spin–orbit coupling a gap in r²SCAN is usually too narrow, so it needn't be nearer the real one than the gap without.", "r²SCAN can choose the wrong magnetic order, or give one to a crystal that really has none."], "caution": "The crystal's structure or ground state is in some doubt; see the notes after the results.", "structure": {"cell": {"a": 4.05, "c": 13.105}, "sites": [["Mn", "2g", 0, 0, 0.1281], ["Mn", "2g", 0, 0, 0.3849], ["Te", "1c", "1/3", "2/3", 0], ["Te", "2i", "2/3", "1/3", 0.2563], ["Se", "1d", "1/3", "2/3", 0.5]], "relaxed_in": "r²SCAN", "starting_structure": "a calculated one from the Materials Project"}, "values": {"sites": {"Mn1": {"Vzz_1e21_V_per_m2": -0.54, "asymmetry": 0.0, "Vzz_axis": "along c", "isotope": "55Mn", "quadrupole_coupling_size_MHz": 4.35, "highest_NQR_line_MHz": 1.3}, "Mn2": {"Vzz_1e21_V_per_m2": -0.24, "asymmetry": 0.0, "Vzz_axis": "along c (towards a neighbouring Mn)", "isotope": "55Mn", "quadrupole_coupling_size_MHz": 1.93, "highest_NQR_line_MHz": 0.579}, "Te1": {"Vzz_1e21_V_per_m2": -0.79, "asymmetry": 0.0}, "Te2": {"Vzz_1e21_V_per_m2": -1.42, "asymmetry": 0.0}, "Se": {"Vzz_1e21_V_per_m2": -6.49, "asymmetry": 0.0}}}, "ground_state": {"method": "r²SCAN", "program": "dft", "energy_above_hull_meV_per_atom": 62, "magnetic_order": "antiferromagnetic"}, "notes_on_the_results": {"notes": ["By Löwdin's projections, Mn1's d orbitals hold 5.45 electrons, and dxy + dx²−y² − (dxz + dyz)/2 − dz² is −0.01, with z along the axis of Vzz; Mn2's d orbitals hold 5.41 electrons, and dxy + dx²−y² − (dxz + dyz)/2 − dz² is −0.01, with z along the axis of Vzz. These counts move charge from anions to cations, so they compare only between sites with like neighbours, and to about 0.03 electron. A positive imbalance makes Vzz more positive, but uneven p orbitals, which aren't counted, often outweigh it.", "The remaining notes are on the crystal's structure and ground state.", "Without a U, the gap in r²SCAN of a compound with moments on an open d shell can be several times too narrow."]}, "run_times": {"this_property": ["r²SCAN single point with electric field gradients (8 atoms, 243 k-points, spin-polarised): 51 s on 4 vCPUs (AMD EPYC).", "r²SCAN single point (8 atoms, 243 k-points, spin-polarised): 58 s on 4 vCPUs (AMD EPYC).", "Together these used 7.3 vCPU-minutes."]}}